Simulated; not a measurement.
{"material": "amorphous Al₀.₆Y₀.₄O₁.₅ on 4H-SiC", "family": "amorphous insulators on GaN and silicon carbide", "design": {"channel": "4H-SiC", "host": "Al", "guest": "Y", "share": 0.4, "nitrogen": 0}, "what": "one cell of amorphous Al₀.₆Y₀.₄O₁.₅", "formula": "Al26Y18O66", "method": "Quenched from the melt with the learned potential PET-MAD, which also gave the vibrations, and relaxed with its cell in r²SCAN (our DFT code). The gap with vibrations is from one snapshot, so its difference from the gap at rest is noisy. A gap is at Γ. It passes over one filled level for every 20 anions, and up to as many empty ones that are spread over fewer than ten atoms. The optical permittivity is from r²SCAN in VASP.", "check_against_measurements": {"summary": "Barriers for holes were compared with 18 photoemission values from three groups, mostly of simple oxides on GaN. A change of insulator within one group's values was 0.63 eV off, against 1.03 eV for predicting no change, but among the metal oxides alone it was hardly better than predicting no change. Barriers for electrons failed the same check (1.6 eV off, no better than no change), and oxynitrides, the interface's own dipole and the other properties are unchecked.", "properties": {"barrier for holes": {"bar": "missed, with an error in a change of 0.63 eV, where 0.5 was allowed and predicting no change gives 1.03", "least_change_taken_as_resolved": "0.65 eV"}}, "failed": {"barrier for electrons": "an error in a change of 1.63 eV, against a bar of 0.50 and 1.60 for predicting no change"}}, "known_limit": "Against 12 measured cases on GaN and SiC, ten of this method's conduction edges were within about 0.8 eV, as often high as low. MgO's was about 3 eV too low, and that of an oxide of Al and Ti 1.5 eV too high. So a change in the barrier for electrons between insulators was no better than predicting none.", "caveats": ["By our own rule, a cell is partly crystallised if its cations' strongest Bragg peak is over half a perfect crystal's. Glassy ones have 0.15 to 0.4 of it, and some lie between.", "The hybrid's gaps of these glasses can miss those of real films by about 2 eV either way. Silica's is 9.9 eV against a measured 8.9 (Afanas'ev and Stesmans, 2000), and MgO's barriers on GaN are 2.3 eV for holes and 0.1 for electrons, against a measured 1.2 and 2.8 (Supardan and colleagues, 2019)."], "quench_ps": 14.1, "partly_crystallised": false, "density_g_cm3": 3.862, "optical_permittivity_zz": 3.129, "gap_ev": {"r2scan": 4.44, "hse06": 5.471, "dielectric_dependent_pbe0": 6.879, "dielectric_dependent_pbe0_with_vibrations": 6.614}, "cations": {"Al": {"anions_around": 4.154, "median_bond_angstrom": 1.767}, "Y": {"anions_around": 6.667, "median_bond_angstrom": 2.312}}, "largest_force_left_ev_angstrom": 0.028, "structure_from_learned_potential": {"lattice_angstrom": [[11.322, 0.0, 0.0], [0.0, 11.322, 0.0], [0.0, 0.0, 11.322]], "sites_fractional": [["O", 0.443, 0.7323, 0.3238], ["O", 0.2734, 0.6006, 0.4383], ["O", 0.8157, 0.9752, 0.7514], ["Y", 0.9973, 0.1314, 0.2108], ["O", 0.4361, 0.9712, 0.3616], ["Al", 0.2069, 0.3725, 0.15], ["O", 0.3751, 0.0135, 0.621], ["O", 0.158, 0.7293, 0.2798], ["O", 0.8374, 0.97, 0.5137], ["Y", 0.0051, 0.5536, 0.3316], ["O", 0.5941, 0.053, 0.5601], ["Al", 0.0727, 0.8606, 0.2438], ["O", 0.2085, 0.9132, 0.7445], ["O", 0.1442, 0.9887, 0.1944], ["Al", 0.7557, 0.2771, 0.1615], ["O", 0.385, 0.2227, 0.7247], ["Al", 0.3465, 0.3422, 0.6391], ["Al", 0.8719, 0.5354, 0.0434], ["Al", 0.906, 0.8825, 0.405], ["Al", 0.1335, 0.2054, 0.9691], ["Al", 0.8247, 0.3305, 0.4147], ["O", 0.2599, 0.1295, 0.9172], ["O", 0.6391, 0.2793, 0.7154], ["Al", 0.8265, 0.521, 0.6972], ["O", 0.2613, 0.9018, 0.9982], ["O", 0.4075, 0.7741, 0.7324], ["O", 0.3968, 0.1826, 0.4286], ["O", 0.1198, 0.1692, 0.3528], ["O", 0.1389, 0.6633, 0.7529], ["O", 0.0475, 0.801, 0.0972], ["O", 0.2883, 0.4632, 0.7162], ["Al", 0.0782, 0.6413, 0.0808], ["O", 0.7795, 0.151, 0.0666], ["O", 0.5801, 0.4777, 0.008], ["O", 0.9704, 0.467, 0.6729], ["O", 0.0634, 0.875, 0.4087], ["Al", 0.5615, 0.5726, 0.1411], ["Y", 0.5348, 0.1176, 0.7508], ["Y", 0.7165, 0.3068, 0.9015], ["O", 0.2813, 0.3936, 0.0125], ["Y", 0.379, 0.7627, 0.9315], ["O", 0.837, 0.4848, 0.3871], ["O", 0.768, 0.651, 0.9908], ["O", 0.6711, 0.3159, 0.4503], ["O", 0.8485, 0.6736, 0.6938], ["Y", 0.1763, 0.4967, 0.8765], ["O", 0.1465, 0.5131, 0.1848], ["Al", 0.455, 0.0552, 0.4909], ["Y", 0.6049, 0.0392, 0.0635], ["O", 0.9294, 0.6218, 0.164], ["O", 0.1086, 0.2917, 0.8435], ["O", 0.2271, 0.6517, 0.0135], ["O", 0.4108, 0.0952, 0.1115], ["Y", 0.3181, 0.6265, 0.2061], ["Al", 0.3215, 0.8717, 0.6521], ["O", 0.521, 0.6556, 0.5457], ["Y", 0.6965, 0.6268, 0.4278], ["Al", 0.66, 0.5685, 0.9114], ["Al", 0.5339, 0.8598, 0.3142], ["O", 0.8581, 0.2119, 0.8347], ["O", 0.463, 0.4868, 0.2262], ["O", 0.1926, 0.2846, 0.588], ["Al", 0.5435, 0.7217, 0.6834], ["Y", 0.4907, 0.3315, 0.3539], ["O", 0.938, 0.2685, 0.5065], ["Y", 0.4515, 0.31, 0.062], ["O", 0.9072, 0.9125, 0.2526], ["O", 0.6147, 0.8938, 0.1875], ["O", 0.5614, 0.1967, 0.9365], ["Al", 0.9414, 0.7181, 0.5809], ["Al", 0.1685, 0.751, 0.436], ["O", 0.6017, 0.2703, 0.1912], ["O", 0.468, 0.3867, 0.55], ["Al", 0.0935, 0.8105, 0.7689], ["O", 0.5953, 0.6738, 0.8226], ["O", 0.1025, 0.4211, 0.4192], ["O", 0.4668, 0.681, 0.0783], ["Al", 0.6209, 0.3684, 0.5906], ["Al", 0.6829, 0.9277, 0.5426], ["Y", 0.296, 0.103, 0.2768], ["Al", 0.1068, 0.921, 0.0138], ["Al", 0.3518, 0.0272, 0.9849], ["Al", 0.3952, 0.6895, 0.4648], ["O", 0.6473, 0.8386, 0.4201], ["O", 0.673, 0.6358, 0.2302], ["O", 0.0096, 0.5468, 0.9705], ["Y", 0.1549, 0.5141, 0.588], ["Al", 0.0917, 0.2745, 0.4604], ["O", 0.8591, 0.7378, 0.4471], ["O", 0.8044, 0.3977, 0.0712], ["Y", 0.878, 0.0454, 0.9206], ["O", 0.016, 0.8784, 0.8858], ["O", 0.3231, 0.2957, 0.225], ["O", 0.7084, 0.4993, 0.598], ["O", 0.7511, 0.9089, 0.9868], ["Al", 0.9269, 0.9854, 0.6449], ["Y", 0.2209, 0.1154, 0.7202], ["O", 0.4773, 0.9655, 0.9137], ["O", 0.6493, 0.8339, 0.6636], ["O", 0.7627, 0.4821, 0.8334], ["Y", 0.9729, 0.2758, 0.7042], ["O", 0.0319, 0.0924, 0.6713], ["O", 0.998, 0.8457, 0.6455], ["Y", 0.7773, 0.7861, 0.144], ["Y", 0.7652, 0.8009, 0.8209], ["O", 0.8528, 0.2536, 0.2794], ["O", 0.0463, 0.0732, 0.0079], ["O", 0.2932, 0.8052, 0.516], ["O", 0.0597, 0.6572, 0.5025], ["O", 0.1028, 0.2642, 0.1111]]}, "structure_after_r2scan": {"lattice_angstrom": [[11.09, 0.042, 0.059], [0.042, 11.399, -0.061], [0.059, -0.061, 11.422]], "sites_fractional": [["O", 0.4433, 0.7332, 0.3239], ["O", 0.2727, 0.6018, 0.4343], ["O", 0.8065, 0.9823, 0.754], ["Y", 0.9935, 0.1306, 0.2064], ["O", 0.4315, 0.9726, 0.3612], ["Al", 0.206, 0.3721, 0.1485], ["O", 0.3681, 0.0127, 0.6167], ["O", 0.1562, 0.7285, 0.2798], ["O", 0.8348, 0.9704, 0.5161], ["Y", 0.0108, 0.5546, 0.3318], ["O", 0.5913, 0.0534, 0.5587], ["Al", 0.0706, 0.8595, 0.2444], ["O", 0.2042, 0.915, 0.7468], ["O", 0.1419, 0.9859, 0.1917], ["Al", 0.759, 0.2775, 0.1621], ["O", 0.3885, 0.2194, 0.7203], ["Al", 0.3446, 0.3375, 0.6384], ["Al", 0.8704, 0.5349, 0.0484], ["Al", 0.9021, 0.8817, 0.4064], ["Al", 0.1384, 0.2065, 0.9692], ["Al", 0.8264, 0.3342, 0.4148], ["O", 0.2686, 0.1305, 0.9176], ["O", 0.6428, 0.281, 0.7124], ["Al", 0.8259, 0.5224, 0.696], ["O", 0.2644, 0.9003, 0.9965], ["O", 0.4054, 0.7757, 0.7312], ["O", 0.3945, 0.1845, 0.4261], ["O", 0.1165, 0.1692, 0.3502], ["O", 0.1376, 0.6644, 0.7547], ["O", 0.0473, 0.7995, 0.0975], ["O", 0.2873, 0.4595, 0.7163], ["Al", 0.0791, 0.6411, 0.081], ["O", 0.792, 0.146, 0.0784], ["O", 0.5803, 0.4756, 0.0045], ["O", 0.9731, 0.4669, 0.6749], ["O", 0.0625, 0.8748, 0.4097], ["Al", 0.5661, 0.5696, 0.1393], ["Y", 0.5437, 0.1174, 0.7499], ["Y", 0.7149, 0.3137, 0.8999], ["O", 0.2794, 0.3892, 0.0103], ["Y", 0.3848, 0.7609, 0.9296], ["O", 0.8395, 0.4868, 0.3875], ["O", 0.7661, 0.6488, 0.9932], ["O", 0.6703, 0.3185, 0.4479], ["O", 0.846, 0.6733, 0.6952], ["Y", 0.1763, 0.4964, 0.8757], ["O", 0.1489, 0.5132, 0.1841], ["Al", 0.4498, 0.0577, 0.4899], ["Y", 0.6105, 0.0389, 0.0662], ["O", 0.9298, 0.6214, 0.1665], ["O", 0.1116, 0.286, 0.8418], ["O", 0.23, 0.6499, 0.0123], ["O", 0.4128, 0.0928, 0.1106], ["Y", 0.3211, 0.6276, 0.2045], ["Al", 0.3181, 0.8723, 0.6519], ["O", 0.5214, 0.6553, 0.5452], ["Y", 0.6958, 0.625, 0.4248], ["Al", 0.6575, 0.5715, 0.9104], ["Al", 0.532, 0.8614, 0.314], ["O", 0.8603, 0.2159, 0.8411], ["O", 0.4651, 0.4874, 0.2256], ["O", 0.1898, 0.2826, 0.5885], ["Al", 0.5438, 0.7218, 0.6823], ["Y", 0.4882, 0.3329, 0.3527], ["O", 0.9362, 0.271, 0.5086], ["Y", 0.4515, 0.3049, 0.061], ["O", 0.9037, 0.9076, 0.2553], ["O", 0.6137, 0.8942, 0.1877], ["O", 0.5681, 0.1939, 0.9361], ["Al", 0.9385, 0.7204, 0.5828], ["Al", 0.1674, 0.7506, 0.4354], ["O", 0.6021, 0.2694, 0.1899], ["O", 0.4653, 0.3862, 0.5491], ["Al", 0.0907, 0.8106, 0.7718], ["O", 0.5923, 0.6771, 0.8233], ["O", 0.1055, 0.4196, 0.419], ["O", 0.4723, 0.679, 0.0764], ["Al", 0.6203, 0.3689, 0.589], ["Al", 0.6789, 0.9266, 0.542], ["Y", 0.2949, 0.1035, 0.2749], ["Al", 0.1074, 0.9196, 0.0168], ["Al", 0.3565, 0.0244, 0.9837], ["Al", 0.3953, 0.6898, 0.4635], ["O", 0.6453, 0.8404, 0.4189], ["O", 0.6761, 0.6343, 0.2295], ["O", 0.0095, 0.5451, 0.9732], ["Y", 0.1563, 0.5149, 0.5872], ["Al", 0.0918, 0.2742, 0.4593], ["O", 0.8564, 0.7389, 0.4507], ["O", 0.805, 0.3968, 0.072], ["Y", 0.8809, 0.0485, 0.9203], ["O", 0.0112, 0.877, 0.8899], ["O", 0.3234, 0.2953, 0.2223], ["O", 0.7083, 0.4986, 0.5967], ["O", 0.7543, 0.9096, 0.9882], ["Al", 0.9212, 0.9871, 0.647], ["Y", 0.2199, 0.1152, 0.7239], ["O", 0.4852, 0.9634, 0.9133], ["O", 0.6491, 0.8341, 0.6622], ["O", 0.7601, 0.4846, 0.83], ["Y", 0.9724, 0.2768, 0.7046], ["O", 0.0275, 0.0922, 0.6749], ["O", 0.9913, 0.8468, 0.6516], ["Y", 0.7778, 0.7861, 0.1431], ["Y", 0.7655, 0.8063, 0.8216], ["O", 0.8563, 0.2595, 0.28], ["O", 0.0524, 0.0728, 0.0057], ["O", 0.2918, 0.8039, 0.5173], ["O", 0.0592, 0.6584, 0.505], ["O", 0.1013, 0.264, 0.1103]]}, "run_times": ["r²SCAN and HSE06 on the channel's crystal in our DFT code (8 atoms): 8 s on 16 vCPUs (Intel Xeon).", "melt, quench and vibrations of the glass with PET-MAD, 6 runs (110 atoms): 780 to 2,327 s each on 4 vCPUs (AMD EPYC, Intel Xeon).", "r²SCAN relaxation of the glass in our DFT code, 6 runs (110 atoms): 88 to 298 s each on 16 vCPUs (AMD EPYC, Intel Xeon).", "levels of the glass in our DFT code, once with HSE06 and twice with dielectric-dependent PBE0, 6 runs (110 atoms): 151 to 569 s each on 16 vCPUs (AMD EPYC).", "melt and quench of the insulator on the channel with PET-MAD, 10 runs (285 atoms): 1,357 to 2,063 s each on 16 vCPUs (AMD EPYC, Intel Xeon).", "r²SCAN relaxation of the stack in our DFT code, 10 runs (381 atoms): 159 to 447 s each on 16 vCPUs (AMD EPYC, Intel Xeon)."]}